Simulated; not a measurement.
{"formula": "PtS", "space_group": "P4_2/m", "property": "Bader charges", "method": {"name": "r²SCAN, with Bader's analysis of the density", "program": "our DFT code", "known_error": "In our tests on over 100 crystals, our DFT code's and VASP's mean charges of an element differed by 0.01 e in the median, and by about 0.3 e at most, in perchlorates, where our DFT code's match a calculation with all the electrons."}, "notes": ["A Bader charge is not an oxidation state: in a salt it's usually smaller, and in an alloy it also counts how the atoms share the space.", "Our own script averages the atoms' charges, and gives any maximum of the density on a bond between two like atoms of a non-metal or metalloid to those atoms.", "The values leave out spin–orbit coupling.", "The remaining notes are on the crystal's structure and ground state.", "A real form can lie above another if it is made at high pressure or temperature. DFT can also misrank two forms, as r²SCAN puts rutile above anatase, and hcp Co above bcc."], "caution": "The crystal's structure or ground state is in some doubt; see the notes after the results.", "values": {"mean_charges_e": {"Pt": 0.3, "S": -0.3}, "mean_basin_volumes_Å3": {"Pt": 18.7, "S": 15.7}}, "structure": {"cell": {"a": 6.449, "c": 6.618}, "sites": [["Pt", "2c", 0, 0.5, 0], ["Pt", "2e", 0, 0, 0.25], ["Pt", "4j", 0.4709, 0.2557, 0], ["S", "8k", 0.1936, 0.3073, 0.227]], "relaxed_in": "r²SCAN", "starting_structure": "a calculated one from the Materials Project"}, "ground_state": {"method": "r²SCAN", "program": "our DFT code", "energy_above_hull_meV_per_atom": 36, "magnetic_order": "none"}, "notes_on_the_results": {"notes": ["The remaining notes are on the crystal's structure and ground state.", "The crystal lies 36 meV per atom above another structure of this formula, a measured one (COD 1011334) in space group P4_2/mmc.", "In r²SCAN, a gap as narrow as this crystal's is often half the real one, or less."]}, "run_times": {"this_property": ["Our DFT code, r²SCAN single point with Bader charges (16 atoms, 128 k-points): 22 s on 4 vCPUs (AMD EPYC)."]}}